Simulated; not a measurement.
{"formula": "C16H12ClFN2", "space_group": "P-1", "property": "Bader charges", "method": {"name": "r²SCAN+rVV10, with Bader's analysis of the density", "program": "our DFT code", "known_error": "In our tests on over 100 crystals, our DFT code's and VASP's mean charges of an element differed by 0.01 e in the median, and by about 0.3 e at most, in perchlorates, where our DFT code's match a calculation with all the electrons."}, "notes": ["Sites are numbered by element in the order of the structure's list, and are given only where an element's atoms differ by 0.05 e or more.", "A Bader charge is not an oxidation state: in a salt it's usually smaller, and in an alloy it also counts how the atoms share the space.", "Our own script averages the atoms' charges, and gives any maximum of the density on a bond between two like atoms of a non-metal or metalloid to those atoms."], "caution": "The crystal's structure or ground state is in some doubt; see the notes after the results.", "values": {"mean_charges_e": {"C": 0.15, "H": 0.1, "N": -1.31, "Cl": -0.23, "F": -0.7}, "charges_of_unlike_sites_e": {"C1": -0.03, "C2": -0.01, "C3": 0.01, "C4": 0.75, "C5": -0.03, "C6": -0.02, "C7": 0.48, "C8": -0.01, "C9": 0.43, "C10": -0.04, "C11": 0.43, "C12": -0.04, "C13": -0.04, "C14": -0.03, "C15": 0.47, "C16": 0.01, "H1": 0.09, "H2": 0.06, "H3": 0.05, "H4": 0.04, "H5": 0.06, "H6": 0.07, "H7": 0.08, "H8": 0.04, "H9": 0.09, "H10": 0.08, "H11": 0.47, "H12": 0.08}, "mean_basin_volumes_Å3": {"C": 10.1, "H": 6.1, "N": 14.0, "Cl": 30.1, "F": 15.7}}, "structure": {"cell": {"a": 7.267, "b": 8.782, "c": 11.345, "alpha": 68.79, "beta": 74.91, "gamma": 76.15}, "sites": [["C", "2i", 0.0012, 0.0876, 0.1084], ["C", "2i", 0.0257, 0.7605, 0.991], ["C", "2i", 0.0942, 0.4709, 0.8333], ["C", "2i", 0.1018, 0.4674, 0.1767], ["C", "2i", 0.1276, 0.3222, 0.9278], ["C", "2i", 0.1544, 0.9886, 0.8187], ["C", "2i", 0.2159, 0.6868, 0.013], ["C", "2i", 0.2107, 0.8365, 0.3878], ["C", "2i", 0.2551, 0.5631, 0.7446], ["C", "2i", 0.2911, 0.7283, 0.3173], ["C", "2i", 0.3216, 0.861, 0.4597], ["C", "2i", 0.3422, 0.9168, 0.8419], ["C", "2i", 0.3732, 0.7679, 0.9372], ["C", "2i", 0.4103, 0.3263, 0.6079], ["C", "2i", 0.4818, 0.6434, 0.3187], ["C", "2i", 0.4907, 0.2183, 0.5369], ["H", "2i", 0.0636, 0.9008, 0.3884], ["H", "2i", 0.1463, 0.032, 0.1253], ["H", "2i", 0.1348, 0.1056, 0.7425], ["H", "2i", 0.2055, 0.7066, 0.2614], ["H", "2i", 0.2278, 0.6094, 0.6462], ["H", "2i", 0.2496, 0.6739, 0.769], ["H", "2i", 0.2754, 0.267, 0.9385], ["H", "2i", 0.2634, 0.3893, 0.6036], ["H", "2i", 0.4086, 0.1972, 0.4788], ["H", "2i", 0.4629, 0.9791, 0.7827], ["H", "2i", 0.4693, 0.5129, 0.2034], ["H", "2i", 0.5169, 0.7075, 0.9538], ["N", "2i", 0.2492, 0.5391, 0.1069], ["N", "2i", 0.444, 0.467, 0.7484], ["Cl", "2i", 0.1544, 0.2783, 0.2952], ["F", "2i", 0.2411, 0.9641, 0.5313]], "relaxed_in": "r²SCAN+rVV10", "starting_structure": "a measured one from the Crystallography Open Database"}, "ground_state": {"method": "r²SCAN+rVV10", "program": "our DFT code", "energy_above_hull_meV_per_atom": 269, "magnetic_order": "none"}, "notes_on_the_results": {"notes": ["The basins leave out 4% of the cell, where the density is under 0.001 electrons per bohr³.", "The remaining notes are on the crystal's structure and ground state.", "In our tests on crystals of molecules, so narrow a gap in r²SCAN+rVV10 was typically 25 to 40% narrower than HSE06's, which may itself be too narrow."]}, "run_times": {"this_property": ["Our DFT code, r²SCAN+rVV10 single point with Bader charges (64 atoms, 60 k-points): 30 s on 16 vCPUs (AMD EPYC)."]}}